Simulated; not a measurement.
{"formula": "CsNpSbO6", "space_group": "Imma", "property": "magnetic ground state among collinear orders", "method": {"name": "r²SCAN", "program": "dft", "known_error": "On compounds of Ce, Yb and the actinides in our tests, it told rightly whether a magnet has a net moment or is an antiferromagnet in 29 of 41, and gave moments to 30 of 43 that have no magnetic order."}, "notes": ["The moments are spins alone, and a site's is that within a sphere whose radius is about 0.4 of its atom's shortest bond.", "A label such as O3 counts that element's sites, in the structure's order.", "The values with spin–orbit coupling rest on a further run, with no atom moved and the spins started along c. All the others leave it out. A small change in an actinide's spin doesn't show that the coupling matters little.", "A partly filled 5f shell has several states in r²SCAN, and a calculation can end in one that is up to 0.1 eV per atom above the lowest, with another gap and another ranking of the magnetic orders.", "The moments on neptunium are the spins alone, without the orbital moment, which opposes the spin and is usually as large or larger. The real moments on neptunium, and their order, may be quite different, or they may vanish.", "r²SCAN puts the filled 5f levels of neptunium too high and the empty ones too low, so the real gap may be much wider than r²SCAN's, as it was by 1.5 to 2 eV in our tests of three dioxides.", "With spin–orbit coupling a gap in r²SCAN is usually too narrow, so it needn't be nearer the real one than the gap without."], "caution": "Some of these results are doubtful; see the notes after them.", "structure": {"cell": {"a": 7.309, "b": 7.825, "c": 10.727}, "sites": [["Cs", "4e", 0, 0.25, 0.6146], ["Np", "4a", 0, 0, 0], ["Sb", "4c", 0.25, 0.25, 0.25], ["O", "4e", 0, 0.25, 0.3159], ["O", "4e", 0, 0.25, 0.9307], ["O", "16j", 0.196, 0.0683, 0.1254]], "relaxed_in": "r²SCAN", "starting_structure": "a calculated one from the Alexandria database"}, "values": {"magnetic_order": "antiferromagnetic", "kind_of_order_is_decided_in_this_method": true, "net_moment_μB_per_formula_unit": 0.0, "site_moments_μB": {"Np": [1.01, -1.01], "O3": [0.03, -0.03]}, "with_spin_orbit": {"sizes_of_spin_moments_μB": {"Np": 0.94}}, "without_it_on_the_same_k_points": {"sizes_of_spin_moments_μB": {"Np": 1.01}}, "list_of_orders": [{"order": "the ground state's order (spins opposed in all of the Np–Np pairs at 3.91 Å, all at 6.49 Å and none at 7.31 Å)", "energy_meV_per_magnetic_atom": -7.8}, {"order": "spins opposed in all of the Np–Np pairs at 3.91 Å, half at 6.49 Å and all at 7.31 Å", "energy_meV_per_magnetic_atom": -7.1}, {"order": "spins opposed in all of the Np–Np pairs at 3.91 Å, none at 6.49 Å and none at 7.31 Å", "energy_meV_per_magnetic_atom": -6.7}, {"order": "spins opposed in half of the Np–Np pairs at 3.91 Å, half at 6.49 Å and all at 7.31 Å", "energy_meV_per_magnetic_atom": -3.8}, {"order": "parallel spins", "energy_meV_per_magnetic_atom": 0}]}, "ground_state": {"method": "r²SCAN", "program": "dft", "energy_above_hull_meV_per_atom": 0}, "notes_on_the_results": {"notes": ["By their coarse meshes of k-points, the list's energies can be several meV off.", "Spins are opposed in all of the Np–Np pairs at 3.91 Å. The spins form alternating (011) layers, 3.2 Å apart.", "This is the lowest state found from nine collinear starts. The list's distances and energies, per Np, are from rougher runs with fewer k-points, on the structure relaxed from parallel spins. With the full k-points, and relaxed only where that promised a gain, this state lies 7.8 meV per Np below parallel spins. Relaxing this order promised next to no gain, so its structure is the one to which the parallel start relaxed. The list leaves out further states, from −3.8 up."]}}